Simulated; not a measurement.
{"formula": "C9H9BrCuN5", "space_group": "P-1", "property": "orbital make-up of the electronic states", "method": {"name": "r²SCAN+rVV10, with Löwdin's projections of the states", "program": "our DFT code", "known_error": "In our tests on 61 crystals, our DFT code and VASP agreed within 0.05 eV on a centre and 1 point on a share nine times in ten, but another choice of orbitals often changes a share by 10 to 60% of itself, and typically moves a centre by 0.1 eV, or by 0.3 for an early metal's d and 0.7 for a metal's p."}, "notes": ["Our DFT code projects the states on free atoms' orbitals, made orthogonal by Löwdin's method, and our own script averages over energy, so counts and shares are approximate.", "A shell's centre is the mean energy of the middle 80% of its filled states, over all its element's atoms, and its marks are the means around their 10% and 90% points. Its count includes its share of the bonds, so a formally empty shell has one too.", "Energies are from the valence-band top, and states are counted down to −12 eV. A shell may have gaps between its marks, so its centre is a mean and needn't be a level. Weight in a distant band can pull a mark far out, and the centre too.", "The shares of the highest filled and the lowest empty state are means over any states that are degenerate with them. Those within 0.3 eV can differ, since a flatter band nearby can outweigh that state.", "The rest of the states lies in shells that aren't named, such as most elements' outer s, or in no orbital, as between the atoms. Most metals' empty p shells aren't projected on, so their neighbours' counts and shares take in part of that weight.", "These states are calculated without spin–orbit coupling, which would split Br 4p.", "The remaining notes are on the crystal's structure and ground state.", "r²SCAN binds monovalent Cu in halides too weakly against divalent Cu and the metal, by 0.3 to 0.5 eV for each Cu atom in our tests against measurement. So it makes the real CuCl, CuBr and CuI unstable, and halides with less Cu too stable.", "r²SCAN+rVV10 puts Cu's and Ag's filled d levels too high, so such a compound's gap is typically 0.6 to 1.1 eV too narrow, and can close."], "caution": "Some of these results are doubtful; see the notes after them.", "values": {"filled_shells": {"Cu 3d": {"electrons_per_atom": 9.6, "centre_eV": -1.05, "lower_mark_eV": -2.9, "upper_mark_eV": -0.2}, "C 2p": {"electrons_per_atom": 2.8, "centre_eV": -5.52, "lower_mark_eV": -9.9, "upper_mark_eV": -1.9}, "N 2p": {"electrons_per_atom": 3.1, "centre_eV": -4.86, "lower_mark_eV": -9.9, "upper_mark_eV": -2.0}, "H 1s": {"electrons_per_atom": 0.7, "centre_eV": -6.22, "lower_mark_eV": -10.1, "upper_mark_eV": -3.5}, "Br 4p": {"electrons_per_atom": 5.7, "centre_eV": -1.36, "lower_mark_eV": -2.9, "upper_mark_eV": -0.2}}, "shares_within_0.3_eV_of_the_valence_band_top_percent": {"Cu 3d": 50, "Br 4p": 36, "C 2p": 8, "N 2p": 3, "H 1s": 1, "the rest": 3}, "shares_within_0.3_eV_of_the_conduction_band_bottom_percent": {"C 2p": 65, "N 2p": 28, "Cu 3d": 1, "H 1s": 1, "the rest": 5}, "shares_of_the_highest_filled_state_percent": {"Cu 3d": 45, "Br 4p": 45, "C 2p": 7, "N 2p": 1, "the rest": 2}, "shares_of_the_lowest_empty_state_percent": {"C 2p": 64, "N 2p": 28, "H 1s": 1, "Cu 3d": 1, "the rest": 6}}, "structure": {"cell": {"a": 7.378, "b": 7.63, "c": 9.673, "alpha": 82.15, "beta": 76.39, "gamma": 85.82}, "sites": [["Cu", "2i", 0.1655, 0.3309, 0.3854], ["C", "2i", 0.079, 0.1447, 0.6661], ["C", "2i", 0.171, 0.8127, 0.928], ["C", "2i", 0.1919, 0.1122, 0.5205], ["C", "2i", 0.1982, 0.5874, 0.1309], ["C", "2i", 0.2798, 0.7183, 0.0241], ["C", "2i", 0.3648, 0.1825, 0.4604], ["C", "2i", 0.4447, 0.327, 0.8834], ["C", "2i", 0.4634, 0.7601, 0.016], ["C", "2i", 0.4626, 0.548, 0.2218], ["N", "2i", 0.0123, 0.2109, 0.0601], ["N", "2i", 0.0644, 0.0949, 0.1576], ["N", "2i", 0.0856, 0.9939, 0.7758], ["N", "2i", 0.2357, 0.942, 0.8246], ["N", "2i", 0.287, 0.5049, 0.2287], ["H", "2i", 0.0687, 0.8313, 0.333], ["H", "2i", 0.0576, 0.5475, 0.1395], ["H", "2i", 0.1288, 0.2587, 0.701], ["H", "2i", 0.1529, 0, 0.4776], ["H", "2i", 0.3014, 0.2995, 0.8881], ["H", "2i", 0.4264, 0.2665, 0.5176], ["H", "2i", 0.4595, 0.1267, 0.3717], ["H", "2i", 0.4696, 0.5217, 0.6976], ["H", "2i", 0.4676, 0.1413, 0.0677], ["Br", "2i", 0.1611, 0.6174, 0.5912]], "relaxed_in": "r²SCAN+rVV10", "starting_structure": "a measured one from the Crystallography Open Database"}, "ground_state": {"method": "r²SCAN+rVV10", "program": "our DFT code", "energy_above_hull_meV_per_atom": 279, "magnetic_order": "none"}, "notes_on_the_results": {"notes": ["What a shell has below the lowest energy that is counted, as in the 2s bands of N, O and F, is left out, so its count can be short. That limit may run through a band here, so the marks and centres of H 1s may depend on it."]}, "run_times": {"this_property": ["Our DFT code, r²SCAN+rVV10 single point with density of states (50 atoms, 48 k-points, 384-point k-mesh for the density of states): 2.1 min on 16 vCPUs (AMD EPYC)."]}}